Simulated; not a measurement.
{"formula": "Sr3AlAs3", "space_group": "Cmce", "property": "point defect", "of": {"defect": "interstitial Sr"}, "method": {"name": "HSE06 supercell at one k-point, with the atoms held where r²SCAN+rVV10 left them after a search in PBEsol, and corrected for its size", "program": "VASP 6.6.1, with our DFT code for the band gap and the permittivities, and pydefect 0.10.1 for the correction"}, "notes": ["Charges from +2 to 0 were calculated, in a supercell of 56 atoms whose images lie 10.1 Å apart. There, at one mean-value k-point, away from Γ, VASP relaxed six defect structures with PBEsol, and then, with r²SCAN+rVV10, the best at each charge that the defect held. A relaxation stops, often at its first step in the second functional, once it is predicted to gain under 4 meV more in the first or 8 meV in the second, and that gain is counted. One that runs out of steps may have up to 50 meV left. The size correction (after Kumagai and Oba) uses a static permittivity of 14.7 to 16.5 by axis.", "Only its likeliest places were calculated, so a lower one may have been missed. Only the nearest neighbours are listed, so longer bonds may be left out.", "A shallow level's depth isn't the hybrid's own, since the model takes its mass and permittivity from the study in r²SCAN.", "The remaining notes are on the crystal's structure and ground state.", "The gap in r²SCAN+rVV10 is typically 20 to 30% too narrow, by our tests."], "caution": "Some of these results are doubtful; see the notes after them.", "values": {"host_band_gap_eV": 1.58, "stable_charges": [2, 1, 0], "further_charges_may_be_stable": true, "transition_levels": [{"charges": "+2/+1", "above_valence_band_eV": 1.46, "below_conduction_band_eV": 0.12, "kind": "shallow donor"}, {"charges": "+1/0", "above_valence_band_eV": 1.55, "below_conduction_band_eV": 0.03, "kind": "shallow donor"}]}, "structure": {"cell": {"a": 19.129, "b": 6.564, "c": 12.688}, "sites": [["Sr", "8f", 0, 0.174, 0.1512], ["Sr", "16g", 0.1769, 0.1877, 0.8687], ["Al", "8d", 0.4153, 0, 0], ["As", "8f", 0, 0.2096, 0.3976], ["As", "16g", 0.1586, 0.2042, 0.6201]], "relaxed_in": "r²SCAN+rVV10", "starting_structure": "a measured one from the Crystallography Open Database"}, "ground_state": {"method": "r²SCAN+rVV10", "program": "our DFT code", "energy_above_hull_meV_per_atom": 0, "magnetic_order": "none"}, "notes_on_the_results": {"notes": ["VASP then ran HSE06 on three of the defect's structures and on the perfect cell, with the atoms held. Those are the states that were stable in r²SCAN or might become so, and the hybrid hasn't tested any other charge. The valence-band top is the perfect cell's highest level, moved by r²SCAN's step from its k-point to the true top, and the gap of 1.6 eV is HSE06's by our DFT code.", "As the Fermi level rises through the gap, the defect's charge goes from +2 to +1, then 0. (+2/+1) is shallow: no deeper state of its electron was found, and a hydrogen-like model with a calculated band mass of 0.55 free-electron masses binds it by roughly 0.12 eV. (+1/0) is shallow: no deeper state of its electron was found, and a hydrogen-like model with a calculated band mass of 0.55 free-electron masses binds it by roughly 0.031 eV. No negative state was found to be stable in the gap.", "Counting from the valence-band top, the study from r²SCAN+rVV10's energies, in the same gap, has (+2/+1) shallow, about 0.12 eV from the conduction-band bottom by a hydrogen-like model; (+1/0) shallow, about 0.031 eV from the conduction-band bottom by a hydrogen-like model. Not all of that study's levels are settled.", "At a charge of +2, it has 4 As at 2.88 Å, 4 Sr at 3.20 Å and 2 Al at 3.28 Å.", "No run was made at a negative charge, since the search stops where PBEsol shows no level of the defect's own for more electrons, so such a state isn't ruled out.", "The remaining notes are on the crystal's structure and ground state.", "Learned potentials relaxed some other structures of this formula and put them higher, and DFT didn't calculate them, so one may still be lower."], "on_the_method": {"known_error": "This sort of defect wasn't checked systematically, but donors' levels deeper than 0.1 eV were 0.3 eV from measured ones on average, and anion vacancies' 0.5 eV."}}, "run_times": {"this_property": ["Our DFT code, r²SCAN single point (28 atoms, 12 k-points): 18 s on 4 vCPUs (AMD EPYC).", "Our DFT code, r²SCAN single point (28 atoms, 48 k-points): 16 s on 16 vCPUs (AMD EPYC).", "Our DFT code, r²SCAN single point with band energies (28 atoms, 12 k-points, bands at 31 k-points): 17 s on 16 vCPUs (AMD EPYC).", "Our DFT code, r²SCAN single point with band energies (28 atoms, 12 k-points, bands at 4 k-points): 22 s on 4 vCPUs (AMD EPYC).", "Our DFT code, HSE06 single point (28 atoms, 12 k-points): 2.5 min on 32 vCPUs (AMD EPYC).", "Our DFT code, r²SCAN single point with band energies (28 atoms, 45 k-points, bands at 4 k-points): 46 s on 4 vCPUs (Intel Xeon 6975P-C).", "Our DFT code, r²SCAN DFPT Γ-point phonons, permittivity and Born charges with their ground state (28 atoms, 45 k-points, further k-points of its own for the field's response): 18 min on 16 vCPUs (AMD EPYC).", "pydefect, finite-size charge corrections, 8 runs: 2 to 3 s each on 4 vCPUs, summing to 18 s.", "Its runs, timed or not, include those on the perfect crystal, and the semilocal search for the defect's structures."]}}